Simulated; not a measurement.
{"formula": "NaLaEuH6", "space_group": "P3", "property": "electric field gradients and quadrupole couplings", "method": {"name": "r²SCAN", "program": "dft", "known_error": "In our tests on 74 crystals, none a known magnet or with a U, 83 quadrupole couplings lay typically 10% from the measured ones, but small ones can be far off, and in four salts with nearly degenerate d orbitals Fe's Mössbauer splittings were mostly 1.6 to 3 times too large."}, "notes": ["The gradients are for atoms at rest. Vzz is the tensor's principal value of largest size. A coupling is the size of eQVzz/h, for the isotope's tabulated quadrupole moment Q (Stone, IAEA, INDC(NDS)-0833, 2021). A site's number counts its element's sites in the structure's order.", "Spin–orbit coupling is left out, which can move the gradients at and beside Eu. In our tests it moved some heavy elements' by next to nothing, and Bi's in Bi₂Se₃ by over half.", "We haven't compared a gradient at Eu with measurement, so the known error doesn't cover it.", "The gradients are those of the magnetic state, whose order, uneven filling of the orbitals or slight distortion can give a site a gradient or an asymmetry that the structure's symmetry forbids. Where it makes a site's atoms differ, the largest is given. An NQR line leaves out the hyperfine field of that order, which would split it.", "Our tests had no ²H.", "The remaining notes are on the crystal's structure and ground state.", "r²SCAN can make the volume of a compound of divalent Eu 5% too small.", "r²SCAN puts europium's filled 4f states too high, so the real gap may be much wider than r²SCAN's.", "r²SCAN can choose the wrong magnetic order, or give one to a crystal that really has none."], "caution": "Some of these results are doubtful; see the notes after them.", "structure": {"cell": {"a": 6.047, "c": 3.799}, "sites": [["Na", "1a", 0, 0, 0], ["La", "1b", "1/3", "2/3", 0.3459], ["Eu", "1c", "2/3", "1/3", 0.8313], ["H", "3d", 0.095, 0.4109, 0.8468], ["H", "3d", 0.3799, 0.2944, 0.331]], "relaxed_in": "r²SCAN", "starting_structure": "a calculated one, made by putting other elements into a structure from the Materials Project or the Crystallography Open Database and relaxing it with the learned potential PET-OMat"}, "values": {"sites": {"Na": {"Vzz_1e21_V_per_m2": 1.01, "asymmetry": 0.0, "Vzz_axis": "along c", "isotope": "23Na", "quadrupole_coupling_size_MHz": 2.53, "highest_NQR_line_MHz": 1.27}, "La": {"Vzz_1e21_V_per_m2": -8.78, "asymmetry": 0.0, "isotope": "139La", "quadrupole_coupling_size_MHz": 43.7, "highest_NQR_line_MHz": 9.37}, "Eu": {"Vzz_1e21_V_per_m2": -2.01, "asymmetry": 0.0, "isotope": "151Eu", "quadrupole_coupling_size_MHz": 43.9, "highest_NQR_line_MHz": 13.2}, "H1": {"Vzz_1e21_V_per_m2": -0.17, "asymmetry": 0.12, "isotope": "2H", "quadrupole_coupling_size_MHz": 0.012, "highest_NQR_line_MHz": 0.009}, "H2": {"Vzz_1e21_V_per_m2": -0.128, "asymmetry": 0.81, "isotope": "2H", "quadrupole_coupling_size_MHz": 0.0089, "highest_NQR_line_MHz": 0.0084}}}, "ground_state": {"method": "r²SCAN", "program": "dft", "energy_above_hull_meV_per_atom": 9, "magnetic_order": "ferromagnetic"}, "notes_on_the_results": {"notes": ["Where the asymmetry is near 1, Vzz's sign and axis say little."]}, "run_times": {"this_property": ["r²SCAN single point with electric field gradients (9 atoms, 384 k-points, spin-polarised): 97 s on 4 vCPUs (Intel Xeon)."]}}